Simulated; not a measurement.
{"formula": "CdAs2", "space_group": "I4_122", "property": "refractive index and optical absorption", "method": {"name": "r²SCAN+rVV10 by independent particles, moved to HSE06's gap, without excitons, local fields, phonons or spin–orbit coupling", "program": "dft", "known_error": "In our tests on 54 crystals with direct gaps over 1.2 eV, it missed the refractive index measured below the gap by 3% on average, while Abbe numbers were about a quarter too high, and absorption near the edge was often only half the measured."}, "notes": ["Coordinates of k are in the reciprocal axes of the conventional cell."], "caution": "Some of these results are doubtful; see the notes after them.", "structure": {"cell": {"a": 7.98, "c": 4.693}, "sites": [["Cd", "4a", 0, 0, 0], ["As", "8f", 0.4397, 0.25, 0.125]], "relaxed_in": "r²SCAN+rVV10", "starting_structure": "a calculated one from the Materials Project"}, "values": {"refractive_index_at_long_wavelengths": 3.49, "electronic_permittivity": 12.2, "refractive_index_at_589_nm": 4.38, "refractive_index_at_589_nm_by_polarisation": {"across c": 4.33, "along c": 4.47}, "birefringence_at_long_wavelengths": 0.165, "birefringence_at_589_nm": 0.139, "abbe_number": null, "onset_of_direct_absorption_at_1_per_μm_eV": 1.74, "onset_above_band_gap_eV": 0.82, "onset_of_direct_absorption_at_10_per_μm_eV": 2.15, "direct_absorption_at_589_nm_per_μm": 9.1, "efficiency_of_an_ideal_solar_cell_0.5_μm_thick_by_direct_absorption_percent": 13.7}, "measured": ["The measured birefringence is 0.3, positive, for light of 10 μm, on a single crystal (Marenkin et al., Journal of Optical Technology, 1994).", "Measured: electronic permittivity 10 (high-frequency reflectivity).", "Measured: size of the birefringence 0.36 (at 1300 nm, optically positive, infrared dispersion of the refractive indices)."], "ground_state": {"method": "r²SCAN+rVV10", "program": "dft", "energy_above_hull_meV_per_atom": 0, "magnetic_order": "none"}, "notes_on_the_results": {"notes": ["Every transition is moved up by 0.36 eV, which makes the least direct gap 1.50 eV, as in HSE06. The band gap in HSE06 is 0.93 eV, and without phonons nothing is absorbed between the two.", "The transition across r²SCAN+rVV10's least direct gap, at the zone-boundary point k = (1, 0, 0), is allowed: its Kane energy 2|p|²/m is 3.2 eV, as a mean over polarisations (0.00 across c and 9.7 along c).", "Some polarisation reaches 1 per μm at 1.54 eV, and at 1.83 eV all of them do, a spread of 0.29 eV. By axis, it is first reached at 1.83 eV across c and 1.54 eV along c.", "Up to 8 eV, the mean ε₂, smoothed, has a peak of 22 at 3.2 eV.", "Light of 589 nm lies above the direct gap, so the index there is the real part of a complex one, which we haven't tested and which can change fast with the wavelength. The mean index rises by 0.5299 from 656 to 486 nm, for an Abbe number of 6.4, which doesn't count, since the crystal absorbs at or near those wavelengths.", "Sunlight (AM1.5G) offers 51.8 mA/cm² above the band gap of 0.93 eV, of which a film 500 nm thick on a mirror, with no reflection at its front, absorbs 24.0. With only the radiative loss of a perfect absorber with that gap, a film's efficiency would be 13.7%. That counts only direct absorption. With so indirect a gap a real film also absorbs with a phonon's help, as silicon does, and could be far more efficient.", "The onsets share the error of HSE06's gap. In our tests on 27 semiconductors to which it gave under 1 eV, HSE06 missed the measured gap by 0.2 eV on average.", "The remaining notes are on the crystal's structure and ground state.", "At its size, the gap in r²SCAN+rVV10 is typically 20 to 40% too narrow, by our tests, and can be under half the real one."]}, "run_times": {"this_property": ["HSE06 single point with band energies (6 atoms, 6×6×6 k-mesh, bands at 3 k-points): 2.0 min on 16 vCPUs (AMD EPYC).", "r²SCAN+rVV10 single point with independent-particle optics, 2 runs (6 atoms, 256 k-points): 15 s (1 k-point for the optics, 10 empty bands) and 2.1 min (28 empty bands) on 4 vCPUs (AMD EPYC).", "Together these used 42 vCPU-minutes."]}}